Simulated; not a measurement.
{"film": "amorphous Ga₂O₃", "defect": "one added H", "method": "Plane-wave PAW DFT in VASP 6.6.1, with the potentials In_d, Ga_d_GW, Zn, O and H, at 450 eV, in a periodic amorphous cell of about 72 metal atoms, made self-consistent at the one k-point (¼, ¼, ¼). Each run begins with a rough one in PBEsol, which in a charged cell gives a BRMIX warning, as it starts from neutral atoms. Every run is a single point at a structure that r²SCAN relaxed in our DFT code, in a cell that a learned potential had quenched. A defect's structure is a minimum from a search about one site. It needn't be the lowest there, nor its charge the stable one. The cell has one defect for about 100 O, and a uniform background cancels any charge. Its O are matched to the perfect film's by the least movement, which also names any vacant site, and a distance from the defect is from the nearest of that site and its H. The O K edge is the absorption of X-rays by one O's 1s electron, in the dipole approximation, as the mean of three polarisations. The cell is made self-consistent, without spin, with a whole 1s electron or half of one taken from that O and from the cell, in the meta-GGA r²SCAN or LAK. With that density held, the empty levels are found at four special k-points. A line's energy is its level, plus the cost in total energy of the whole hole in the same functional, plus one constant for each method, which puts crystalline ZnO's highest peak at 537.6 eV, the median of seven published spectra, which span 1.1 eV. Lines are Gaussians, 1 eV wide at half height, and there are no vibrations or excitations of a second electron. Everything is for 528 to 548 eV. The edge is where the cross-section first reaches 0.25 Mb, the mean energy is weighted by it, and a peak is a maximum that stands out by 3% of the highest. An initial-state shift is the depth of r²SCAN's 1s level with no hole, less the mean in the perfect cell. For that, the levels of the half of the atoms that lie furthest from the defect are aligned with the perfect cell's. The O is the hydroxyl's, or at a vacancy the one within 4 Å whose level the vacancy changes most, up or down. It's compared with the O at the same site of the perfect film. A film's spectrum would be the mean over all its O. The initial-state shifts aren't corrected for the charged defect's periodic images or background. In, Ga and Zn count as bonded to O within 2.65, 2.35 and 2.5 Å, and to H within 2.45, 2.2 and 2.25, and H to O within 1.3.", "film's_making": "The film is modelled by 8 cubic, periodic and stoichiometric cells of 180 atoms, with no surface and no hydrogen of their own. A learned potential cooled each from a melt, at 10 K/ps from 1,900 to 700 K, at no pressure. r²SCAN relaxed the cells to zero pressure, though a cube keeps a shear stress of about 1 GPa, and aged them: it put a vacancy (neutral, and +2) or a proton at each O, or a hydride beside each metal atom, relaxed, undid that and relaxed again, and kept any form that was over 0.04 eV lower with no O–O or metal–metal bond. A wider search can still find lower ones. A sputtered or ALD film isn't made so, and its structure may differ.", "known_errors": "At three sites in r²SCAN with a whole hole, a 3×3×3 mesh in place of the four k-points changed the cross-section by 1% on average, and moved the edge and peaks by at most 0.1 eV, though a faint peak can come or go. No larger cell was tried, and no second code has repeated a spectrum.", "lab_check": "Six measured peaks of crystalline β-Ga₂O₃, In₂O₃ and Mg(OH)₂ were compared with our nearest ones. On the scale that we had fixed beforehand, from the highest peaks of ZnO and MgO, r²SCAN's with a whole hole were 1.0 eV off on average, or 30% of the peaks' spacing, which misses our bar of 15%. That matched different peaks of MgO, so after seeing the spectra we set the scale here on ZnO alone. On it the miss is 0.5 eV (15%) with a whole hole in either functional, which is no fresh test. Half a hole does as well on the oxides, but gives no separate first peak in the hydroxide. The heights weren't checked, and we found no measured spectrum of a film like these or of a defect.", "series": "O K edges: added H atoms in amorphous Ga₂O₃", "cell": {"name": "cell 8, site 83", "atoms_with_no_defect": "Ga72 O108", "side_Å": 12.96, "film's_density_g/cm³": 5.26}, "charge": "+1", "hydrogen_is": "a hydroxyl", "atoms_within_4_Å_of_the_defect_or_described_below,_by_their_numbers_in_this_cell,_xyz_in_Å": "H 180: 0.00 0.00 0.00; O 125: 0.22 0.86 0.47; O 94: -0.56 -1.09 -0.94; Ga 4: 0.13 0.42 2.25; O 102: 0.21 0.94 -2.18; Ga 24: -1.60 0.66 -1.64; Ga 12: 1.06 1.96 -0.89; Ga 67: 0.88 -0.93 -2.16; O 157: -1.39 -0.64 2.31; O 145: -2.69 0.98 -0.10; O 174: 2.51 -0.43 -1.31; Ga 19: -1.16 -2.63 -0.19; Ga 35: -2.94 -0.30 1.16; O 83: 2.15 -2.16 1.11; O 101: 1.81 0.01 2.89; O 123: 2.73 2.13 -0.11; O 100: -2.89 -1.95 0.21; O 147: -0.52 -3.17 1.49; Ga 55: 2.93 -2.08 -0.55; O 143: 1.65 -2.77 -1.76; O 99: 0.31 2.09 3.02; O 109: 0.26 3.54 -1.13; O 113: -2.62 -0.41 -2.81; O 132: -2.31 2.36 -2.18", "O": "atom 125", "is": "a hydroxyl's O", "neighbours_(and_how_many_O_each_metal_has)": "Ga at 1.83 Å (4 O), Ga at 1.94 Å (4 O); H at 1.006 Å", "from_the_defect_Å": 1.01, "in_the_perfect_film": "Ga at 1.80 Å (4 O), Ga at 1.87 Å (4 O), Ga at 2.13 Å (6 O)", "moved_from_there_Å": 0.64, "initial-state_shift_in_r²SCAN_eV": 0.53, "of_which_the_change_from_the_perfect_film_eV": 1.22, "absorption_in_the_perfect_film": {"cross-section_in_Mb_at_every_0.5_eV_from_528_eV": {"r²SCAN, whole hole": "0.00 0.00 0.00 0.00 0.00 0.01 0.06 0.17 0.29 0.42 0.56 0.64 0.71 0.85 0.85 0.72 0.64 0.64 0.71 0.86 1.01 1.00 0.94 0.87 0.72 0.62 0.58 0.53 0.47 0.44 0.43 0.39 0.33 0.34 0.35 0.35 0.33 0.30 0.28 0.30 0.31", "r²SCAN, half a hole": "0.00 0.00 0.00 0.00 0.00 0.02 0.06 0.13 0.23 0.36 0.51 0.59 0.67 0.77 0.86 0.79 0.63 0.60 0.64 0.80 1.05 1.18 1.23 1.18 1.03 0.91 0.81 0.72 0.64 0.60 0.55 0.47 0.44 0.45 0.44 0.41 0.37 0.34 0.35 0.36 0.35", "LAK, whole hole": "0.00 0.00 0.00 0.00 0.00 0.02 0.09 0.20 0.30 0.42 0.57 0.66 0.72 0.81 0.81 0.69 0.61 0.62 0.68 0.83 0.96 0.94 0.90 0.83 0.68 0.60 0.57 0.53 0.48 0.44 0.43 0.38 0.32 0.33 0.34 0.34 0.32 0.28 0.28 0.30 0.30"}, "peaks_in_eV_(and_Mb)": {"r²SCAN, whole hole": "534.7 (0.87), 538.1 (1.03)", "r²SCAN, half a hole": "535.1 (0.87), 539.0 (1.23)", "LAK, whole hole": "534.7 (0.83), 538.1 (0.97)"}, "edge_eV": {"r²SCAN, whole hole": 531.83, "r²SCAN, half a hole": 532.08, "LAK, whole hole": 531.77}, "mean_energy_eV": {"r²SCAN, whole hole": 538.74, "r²SCAN, half a hole": 539.23, "LAK, whole hole": 538.7}}, "absorption_with_the_defect": {"cross-section_in_Mb_at_every_0.5_eV_from_528_eV": {"r²SCAN, whole hole": "0.00 0.00 0.00 0.00 0.00 0.00 0.00 0.00 0.00 0.01 0.04 0.11 0.23 0.37 0.47 0.52 0.67 0.83 0.88 0.87 0.91 1.11 1.48 1.75 1.80 1.49 0.92 0.55 0.47 0.51 0.51 0.47 0.45 0.40 0.35 0.31 0.31 0.34 0.34 0.35 0.36", "r²SCAN, half a hole": "0.00 0.00 0.00 0.00 0.00 0.00 0.00 0.00 0.00 0.02 0.05 0.11 0.20 0.29 0.34 0.39 0.49 0.57 0.64 0.64 0.62 0.77 1.11 1.36 1.45 1.64 1.63 1.29 1.12 1.01 0.88 0.82 0.72 0.58 0.48 0.43 0.43 0.43 0.44 0.45 0.44", "LAK, whole hole": "0.00 0.00 0.00 0.00 0.00 0.00 0.00 0.00 0.00 0.01 0.04 0.10 0.21 0.35 0.47 0.53 0.67 0.84 0.90 0.88 0.88 0.99 1.35 1.69 1.78 1.52 0.96 0.55 0.44 0.47 0.49 0.47 0.45 0.40 0.35 0.32 0.31 0.34 0.34 0.33 0.35"}, "peaks_in_eV_(and_Mb)": {"r²SCAN, whole hole": "539.8 (1.81)", "r²SCAN, half a hole": "540.7 (1.70)", "LAK, whole hole": "539.9 (1.78)"}, "edge_eV": {"r²SCAN, whole hole": 534.06, "r²SCAN, half a hole": 534.28, "LAK, whole hole": 534.14}, "mean_energy_eV": {"r²SCAN, whole hole": 540.01, "r²SCAN, half a hole": 540.9, "LAK, whole hole": 540.02}}, "change_from_the_perfect_film_eV": {"edge": {"r²SCAN, whole hole": 2.22, "r²SCAN, half a hole": 2.2, "LAK, whole hole": 2.37}, "mean energy": {"r²SCAN, whole hole": 1.26, "r²SCAN, half a hole": 1.67, "LAK, whole hole": 1.32}}, "run_times": ["r²SCAN ground state, with core levels and field gradients, in VASP, 2 runs (180 to 181 atoms): 559 to 736 s each on 16 vCPUs (AMD EPYC, Intel Xeon).", "r²SCAN single point with a core hole, and its absorption at that density, in VASP, 2 runs (180 to 181 atoms): 1,584 to 2,201 s each on 16 vCPUs (AMD EPYC).", "r²SCAN single point with half a core hole, and its absorption at that density, in VASP, 2 runs (180 to 181 atoms): 1,795 to 2,530 s each on 16 vCPUs (AMD EPYC).", "LAK single point with a core hole, and its absorption at that density, in VASP, 2 runs (180 to 181 atoms): 2,373 to 2,723 s each on 16 vCPUs (AMD EPYC).", "LAK ground state, with core levels and field gradients, in VASP, 2 runs (180 to 181 atoms): 622 to 647 s each on 16 vCPUs (Intel Xeon)."]}